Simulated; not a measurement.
{"formula": "Gd2Ti2O7", "space_group": "Cmc2_1", "property": "magnetic ordering temperature, exchange couplings and magnons", "method": {"name": "r²SCAN fit to collinear orders' energies, with a classical Monte Carlo", "program": "The DFT code and UppASD 6.0.2", "known_error": "Our tests had too few crystals with such spins to give its error."}, "notes": ["These values belong to the calculated collinear order, which may well not be the real one, and another order would have others.", "The couplings are from the energies of collinear orders, with the relaxed crystal held. 13 runs were made, in cells of up to 44 atoms. The k-meshes have 18 to 48 points.", "The model leaves out anisotropy, which can hold a collinear order against a small gain.", "The Curie–Weiss temperature is much rougher than an ordering temperature, and can have the wrong sign where couplings compete.", "A coupling's neighbours are the number of such pairs that an atom of its first site has, on average.", "With the same couplings, quantum spins S would have mean-field and Curie–Weiss temperatures (S + 1)/S times as large as these classical ones.", "The model leaves out the spins' dipolar energy, which matters where they order at a few kelvin.", "An element's sites are numbered as they come in the structure.", "The remaining notes are on the crystal's structure and ground state.", "In a wide-gap oxide of Ti, V, Nb, Ta, Mo or W, the gap in r²SCAN is typically 0 to 15% below the measured edge of absorption, by our tests.", "r²SCAN can choose the wrong magnetic order, or give one to a crystal that really has none."], "caution": "Some of these results are doubtful; see the notes after them.", "structure": {"cell": {"a": 3.755, "b": 25.129, "c": 5.617}, "sites": [["Gd", "4a", 0, 0.0476, 0], ["Gd", "4a", 0, 0.2049, 0.4392], ["Ti", "4a", 0, 0.3374, 0.495], ["Ti", "4a", 0, 0.4346, 0.0245], ["O", "4a", 0, 0.0474, 0.5781], ["O", "4a", 0, 0.149, 0.0568], ["O", "4a", 0, 0.2776, 0.7018], ["O", "4a", 0, 0.2983, 0.2292], ["O", "4a", 0, 0.3731, 0.8814], ["O", "4a", 0, 0.4107, 0.3606], ["O", "4a", 0, 0.4814, 0.7585]], "relaxed_in": "r²SCAN", "starting_structure": "a guess, made by putting other elements into another crystal's structure, and relaxing or resizing it with learned potentials"}, "values": {"curie_temperature_K": null, "mean_field_temperature_K": null, "curie_weiss_temperature_K": -2.0, "model_keeps_the_order": false, "magnon_bandwidth_meV": null, "mean_spins_with_what_they_induce_μB": {"Gd1": 7.0, "Gd2": 7.0}, "chief_couplings": [{"pair": "Gd1–Gd1", "distance_Å": 3.69, "neighbours": 2, "spins": "opposed", "J_meV": -0.17}, {"pair": "Gd1–Gd1", "distance_Å": 3.75, "neighbours": 2, "spins": "parallel", "J_meV": -0.25}, {"pair": "Gd2–Gd2", "distance_Å": 3.75, "neighbours": 2, "spins": "parallel", "J_meV": -0.34}, {"pair": "Gd2–Gd2", "distance_Å": 4.07, "neighbours": 4, "spins": "parallel", "J_meV": 0.09}, {"pair": "Gd1–Gd2", "distance_Å": 4.66, "neighbours": 1, "spins": "half opposed", "J_meV": 0.06}]}, "measured": ["Measured on Gd2Ti2O7 (pyrochlore, Fd-3m): Curie-Weiss temperature -9.6 K.", "Measured on Gd2Ti2O7 (Fd-3m): Curie-Weiss temperature -9.6 K (from the magnetic susceptibility, on a polycrystal).", "Measured on Gd2Ti2O7 (Fd-3m): Curie-Weiss temperature -9.9 K."], "ground_state": {"method": "r²SCAN", "program": "dft", "energy_above_hull_meV_per_atom": 30, "magnetic_order": "ferrimagnetic", "kind_of_order_is_decided_in_this_method": false}, "notes_on_the_results": {"notes": ["They are fitted to E = −Σ J e·e over pairs of unit vectors, so a positive J favours parallel spins. There are 7 couplings, out to 5.3 Å, which take in those of longer bonds. Of the couplings, 2 are too small to tell from none, and taken as none. The fit misses the energies by 0.01 meV per spin, where those energies span 0.70 meV per spin. One of the orders lies 0.50 meV per spin below the calculated order.", "All of one atom's couplings add up to: Gd1 −0.17, Gd2 −0.32 meV. In such a sum each counts as positive where it favours this order. In the model, parallel spins lie 0.14 meV per spin above this order, with the structure held.", "Cooled in UppASD, the model ends in a spiral or canted state, 0.54 meV per spin below this order. In that state the Gd2–Gd2 pairs at 3.75 Å that are parallel in this order have a mean cosine of −1.00, and the Gd1–Gd1 pairs at 3.75 Å that are parallel in this order have a mean cosine of −1.00.", "In a classical Monte Carlo (UppASD) the cooled state orders at 1.2 K, against 3.3 K in mean field. Since that state isn't the collinear order that was calculated, neither of its temperatures is given as a value. In one direction its order has next to no stiffness, since its layers or chains are hardly coupled or since couplings cancel, and a lone layer or chain of such spins never quite orders. So the Monte Carlo's figure is only an estimate: the temperature at which the order spreads across the finite sample that was simulated, or across one of its layers. Whether and where the real crystal orders would depend on its anisotropy and on quantum fluctuations, which are left out. In a ferrimagnet the Curie–Weiss temperature describes only the susceptibility far above the transition, and says little about the transition itself.", "The remaining notes are on the crystal's structure and ground state.", "The crystal lies 30 meV per atom above another structure of this formula, one from the Materials Project in space group Fd-3m.", "The magnetic order is undecided, since the lowest states are too close to rank with confidence.", "The gap depends on the order: in r²SCAN and on the same k-points, another state, with opposed spins and no net moment, has a gap that is 0.11 eV wider."]}, "run_times": {"this_property": ["r²SCAN single point, 11 runs (spin-polarised): from 18 s (22 atoms, 48 k-points) to 38 s (44 atoms, 18 k-points) on 16 vCPUs (AMD EPYC), summing to 5.4 min.", "r²SCAN single point, 2 runs (22 atoms, 48 k-points, spin-polarised): 36 to 50 s each on 4 vCPUs (AMD EPYC).", "UppASD, classical Heisenberg Monte Carlo temperature scan with the model's ground state (4 spins and 12 couplings per cell, supercells of some thousands of spins): 37 s on 16 vCPUs (AMD EPYC).", "Together these used 1.7 vCPU-hours."]}}